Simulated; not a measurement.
{"formula": "Rb3Pr2SmO6", "space_group": "C2/m", "property": "refractive index and optical absorption", "method": {"name": "r²SCAN by independent particles, moved to HSE06's gap, without excitons, local fields, phonons or spin–orbit coupling", "program": "our DFT code", "known_error": "We have no test with 4f electrons held in the core, and in our tests on 54 other crystals with direct gaps over 1.2 eV, it missed the refractive index measured below the gap by 3% on average."}, "notes": ["The 4f electrons of Pr and Sm are held in the core, so every transition from or to them is missing, and the real crystal can absorb light below these onsets.", "Coordinates of k are in the reciprocal axes of the conventional cell.", "The remaining notes are on the crystal's structure and ground state.", "Pr and Sm are calculated as trivalent, with their 4f electrons held in the core, so those moments and levels are left out. Their PAW files are pslibrary's, regenerated with an added f projector that was set by agreement with VASP.", "Pr's filled 4f level can really lie above the anions' bands, and narrow the gap greatly. Sm's empty 4f level may really lie below the conduction band, and narrow the gap.", "The gap in r²SCAN is usually too narrow, unless a real 4f level lies inside it."], "values": {"refractive_index_at_long_wavelengths": 1.86, "electronic_permittivity": 3.45, "refractive_index_at_589_nm": 1.89, "refractive_index_at_589_nm_by_polarisation": {"perpendicular to the ab plane": 1.83, "along a": 1.92, "along b": 1.92}, "birefringence_at_long_wavelengths": 0.082, "birefringence_at_589_nm": 0.089, "abbe_number": 36, "onset_of_direct_absorption_at_1_per_μm_eV": 4.9, "onset_above_band_gap_eV": 0.07, "onset_of_direct_absorption_at_10_per_μm_eV": 5.29, "direct_absorption_at_589_nm_per_μm": 0, "efficiency_of_an_ideal_solar_cell_0.5_μm_thick_by_direct_absorption_percent": 0.0}, "structure": {"cell": {"a": 6.323, "b": 10.952, "c": 6.892, "beta": 107.8}, "sites": [["Rb", "2a", 0, 0, 0], ["Rb", "4g", 0, 0.3343, 0], ["Pr", "4h", 0, 0.1667, 0.5], ["Sm", "2d", 0, 0.5, 0.5], ["O", "4i", 0.2342, 0, 0.6826], ["O", "8j", 0.2241, 0.3367, 0.6826]], "relaxed_in": "r²SCAN", "starting_structure": "a calculated one from the Alexandria database"}, "ground_state": {"method": "r²SCAN", "program": "our DFT code", "energy_above_hull_meV_per_atom": 2, "magnetic_order_without_4f_moments": "none"}, "notes_on_the_results": {"notes": ["Every transition is moved up by 1.00 eV, which makes the least direct gap 4.88 eV, as in HSE06. The band gap in HSE06 is 4.82 eV, and without phonons nothing is absorbed between the two.", "The transition across r²SCAN's least direct gap, at the zone-boundary point k = (0, 1, 0), is weak: its Kane energy 2|p|²/m is 0.73 eV, as a mean over polarisations. The first transition at that point whose mean Kane energy is 1 eV or more lies 2.39 eV higher.", "The polarisations' onsets lie close together: their spread, from where one reaches 1 per μm to where all do, is 0.03 eV.", "Up to 12 eV, the mean ε₂, smoothed by 0.1 eV, has peaks of 3.2 at 7.3 eV and 5.0 at 9.6 eV.", "The onsets share the error of HSE06's gap. In our tests on crystals other than halides to which it gave 4 to 6 eV, HSE06 missed 14 measured band gaps by 0.4 eV on average, nearly always too narrow, and 28 edges of absorption by as much, either way."]}, "run_times": {"this_property": ["Our DFT code, HSE06 single point with band energies (12 atoms, 3×3×3 k-mesh, bands at 8 k-points): 2.3 min on 16 vCPUs (Intel Xeon).", "Our DFT code, r²SCAN single point with independent-particle optics, 2 runs (12 atoms, 100 k-points): 29 s (1 k-point for the optics, 40 empty bands) and 23 min (60 empty bands, k·p interpolation between the k-points) on 4 vCPUs (Intel Xeon).", "Together these used 2.2 vCPU-hours."]}}